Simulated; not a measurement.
{"formula": "Cr2Al3", "space_group": "P4_132", "property": "Bader charges", "method": {"name": "r²SCAN, with Bader's analysis of the density", "program": "our DFT code", "known_error": "In our tests on over 100 crystals, our DFT code's and VASP's mean charges of an element differed by 0.01 e in the median, and by about 0.3 e at most, in perchlorates, where our DFT code's match a calculation with all the electrons."}, "notes": ["A Bader charge is not an oxidation state: in a salt it's usually smaller, and in an alloy it also counts how the atoms share the space.", "Our own script averages the atoms' charges, and gives any maximum of the density on a bond between two like atoms of a non-metal or metalloid to those atoms.", "Electrons between the atoms, as in an electride, count as an atom's unless the density has a maximum there.", "The remaining notes are on the crystal's structure and ground state.", "r²SCAN puts the magnetic metals Cr, Fe and Co too low in energy beside many of their compounds, so one that has been made can seem unstable, most of all where that element is among its competing phases.", "r²SCAN can give a metal moments that are too large, or that the real one lacks, and can choose the wrong order."], "values": {"mean_charges_e": {"Cr": -0.39, "Al": 0.26}, "mean_basin_volumes_Å3": {"Cr": 14.9, "Al": 14.2}}, "structure": {"cell": {"a": 6.62}, "sites": [["Cr", "8c", 0.0689, 0.0689, 0.0689], ["Al", "12d", 0.125, 0.2046, 0.4546]], "relaxed_in": "r²SCAN", "starting_structure": "a guess, made by putting other elements into another crystal's structure, and relaxing or resizing it with learned potentials"}, "ground_state": {"method": "r²SCAN", "program": "our DFT code", "energy_above_hull_meV_per_atom": 91, "magnetic_order": "antiferromagnetic"}, "run_times": {"this_property": ["Our DFT code, r²SCAN single point with Bader charges (20 atoms, 500 k-points, spin-polarised): 81 s on 16 vCPUs (AMD EPYC)."]}}